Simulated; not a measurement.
{"formula": "Ca3GaN3", "space_group": "R3m", "property": "refractive index and optical absorption", "method": {"name": "r²SCAN by independent particles, moved to HSE06's gap, without excitons, local fields, phonons or spin–orbit coupling", "program": "dft", "known_error": "In our tests on 54 crystals with direct gaps over 1.2 eV, it missed the refractive index measured below the gap by 3% on average, while Abbe numbers were about a quarter too high, and absorption near the edge was often only half the measured."}, "notes": ["The onsets share the error of HSE06's gap. In our tests on 150 semiconductors to which it gave 1 to 4 eV, HSE06 missed the measured gap by 0.3 eV on average, and was up to about 1 eV too narrow in ionic ones.", "The remaining notes are on the crystal's structure and ground state.", "The gap in r²SCAN is typically 20 to 30% too narrow, by our tests."], "caution": "The crystal's structure or ground state is in some doubt; see the notes after the results.", "structure": {"cell": {"a": 10.432, "c": 3.737}, "sites": [["Ca", "9b", 0.1504, 0.8496, 0], ["Ga", "3a", 0, 0, 0.7857], ["N", "9b", 0.2294, 0.7706, 0.515]], "relaxed_in": "r²SCAN", "starting_structure": "a calculated one from the Alexandria database"}, "values": {"refractive_index_at_long_wavelengths": 2.25, "electronic_permittivity": 5.07, "refractive_index_at_589_nm": 2.39, "refractive_index_at_589_nm_by_polarisation": {"across c": 2.47, "along c": 2.22}, "birefringence_at_long_wavelengths": 0.188, "birefringence_at_589_nm": 0.25, "abbe_number": null, "onset_of_direct_absorption_at_1_per_μm_eV": 2.7, "onset_above_band_gap_eV": 0.32, "onset_of_direct_absorption_at_10_per_μm_eV": 3.69, "direct_absorption_at_589_nm_per_μm": 0, "efficiency_of_an_ideal_solar_cell_0.5_μm_thick_by_direct_absorption_percent": 8.1}, "ground_state": {"method": "r²SCAN", "program": "dft", "energy_above_hull_meV_per_atom": 94, "magnetic_order": "none"}, "notes_on_the_results": {"notes": ["Every transition is moved up by 0.60 eV, which makes the least direct gap 2.40 eV, as in HSE06. That is also its band gap, to within 0.02 eV.", "The transition across r²SCAN's least direct gap, at Γ, is forbidden or nearly so: its Kane energy 2|p|²/m is under 0.01 eV. The first transition at that point whose mean Kane energy is 1 eV or more lies 0.29 eV higher.", "Direct absorption that is under 1 per μm, but can still matter in a thick piece, begins at the least direct gap of 2.40 eV.", "Some polarisation reaches 1 per μm at 2.69 eV, and at 3.36 eV all of them do, a spread of 0.67 eV. By axis, it is first reached at 2.69 eV across c and 3.36 eV along c.", "Up to 9 eV, the mean ε₂, smoothed by 0.1 eV, has peaks of 9.7 at 5.1 eV and 5.8 at 8.4 eV.", "The mean index rises by 0.1474 from 656 to 486 nm, for an Abbe number of 9.4, which doesn't count, since the crystal absorbs at or near those wavelengths.", "Sunlight (AM1.5G) offers 7.7 mA/cm² above the band gap of 2.39 eV, of which a film 500 nm thick on a mirror, with no reflection at its front, absorbs 4.2. With only the radiative loss of a perfect absorber with that gap, a film's efficiency would be 8.1%.", "The remaining notes are on the crystal's structure and ground state.", "The crystal lies 94 meV per atom above another structure of this formula, one from the Materials Project in space group P6_3/m."]}, "run_times": {"this_property": ["HSE06 single point with band energies (7 atoms, 112 k-points, bands at 4 k-points): 13 s on 16 vCPUs (AMD EPYC).", "r²SCAN single point with independent-particle optics (7 atoms, 160 k-points, 69 bands, k·p interpolation between the k-points): 39 s on 4 vCPUs (Intel Xeon).", "r²SCAN single point with independent-particle optics (7 atoms, 160 k-points, 1 k-point for the optics, 27 empty bands): 16 s on 4 vCPUs (Intel Xeon).", "Together these used 7.1 vCPU-minutes."]}}